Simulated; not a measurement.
{"title": "A matched pair for the selective deposition of Ru: Ru(tmm)(CO)₃, with aniline as the inhibitor, on Ru(0001) and on HfO₂", "precursor": "Ru(tmm)(CO)₃ [tricarbonyl(trimethylenemethane)ruthenium]", "inhibitor": "aniline", "co-reactant": "H₂ [hydrogen]", "series": ["Selective deposition: each precursor, after aniline, on two surfaces. The first is bare Ru(0001), and the second is amorphous HfO₂ with 6.7 OH per nm²", "Selective deposition: Ru(tmm)(CO)₃ [tricarbonyl(trimethylenemethane)ruthenium], after each inhibitor, on two surfaces. The first is bare Ru(0001), and the second is amorphous HfO₂ with 6.7 OH per nm²", "Selective deposition: Ru(tmm)(CO)₃ [tricarbonyl(trimethylenemethane)ruthenium], after aniline, on two surfaces. The first is bare Ru(0001), and the second is each member in turn"], "method": "Plane-wave PAW DFT, on periodic slabs. Learned potentials quenched any glass and proposed the poses and paths, and r²SCAN+rVV10 refined the lowest, so it gives the structures, bond lengths and charges. The other functionals' energies are single points on those structures, with hybrids only where the slab has a gap. A lower pose or path may exist, and only a few sorts of first reaction were searched. On a layer those were up to three sorts at what is left of the surface, and one attack on the inhibitor.", "known_errors": "Such calculations failed our test of whether they predict a measured selectivity. A kinetic rule, which we fixed beforehand, turned their energies into a call of growth on one surface, on the other, or with no selectivity. It was right for 22 of 50 published cases (44%), where always saying “no selectivity” is right for 25. Of the 25 selective cases it got 6 and had 3 backwards, and it called 9 of the other 25 selective. Where all the functionals agreed it was right for 19 of 38. On 24 further cases it got 11, as does that same guess. This tests the slabs, the energies and that rule together, and says nothing of any one energy's accuracy. The simpler comparisons of rates that are given here weren't tested themselves, and neither they nor the methods' agreement should be read as a forecast of whether or where a film grows. Each surface is one small, ideal patch, which is taken to stay as it is. A rate is that of the most reactive site that was found, however scarce, so a face with few such sites can seem as reactive as one with many. Steps, grain boundaries, dirt, later reactions, the precursor's decomposition in the gas and the growth of nuclei are left out, so a ratio of first steps' rates isn't a film's selectivity. This method's transition states missed our check against measurements: r²SCAN+rVV10 put 18 of 19, mostly of small molecules on silicon and metals, lower against the gas than experiments do, and was off by 0.38 eV on average (76% of their mean size, or 3.7 decades in a rate at 250 °C), and rev-vdW-DF2 by 0.30 eV (59%). A second check judged r²SCAN+rVV10's mean errors by pass marks that we fixed beforehand. Its measurements are mostly of small molecules, and its desorptions mostly of weakly bound ones, near 200 K. The 55 free-energy barriers to desorption from metals were 22% off, mostly too high, which passes, but is no better than guessing one value for all (rev-vdW-DF2 was 30% off, mostly too low, and misses). Without Au and Ag r²SCAN+rVV10's error is 32%, which would miss. The 31 on bare oxides and graphite were 18% off, which passes (rev-vdW-DF2 was 29% off, and misses). The 20 prefactors of desorption were 1.5 decades off, mostly too high, which only just passes, but is no better than guessing one value for all. The 16 free-energy barriers to a first reaction on metals were 26% off, mostly too low, which misses (rev-vdW-DF2 was 26% off, mostly too low, and misses). The 14 free-energy barriers to a layer's decomposition on metals were 51% off, mostly too high, which misses, and is no better than guessing one value for all (rev-vdW-DF2 was 50% off, and misses). The worst was four times too high, in a perfect layer that left its fragments no free site, and 3 more layers gave no value. The 10 chances that a precursor reacts at a collision were 4.2 decades off, too high in 8, which misses, and is no better than guessing one value for all (rev-vdW-DF2 was 4.0 decades off, too high in 8, and misses). About half of those references are our estimates from the dose that saturates a face, whereas the calculation is for its best site. The 12 chances that H₂ or CH₄ reacts at a collision with a metal were 1.6 decades off, too high in 12, which passes (rev-vdW-DF2 was 1.0 decades off, too high in 10, and passes). The 43 full layers' densities were 27% off, which misses. On metals the outcome was right for 42 of 43 molecules that react on heating, and 18 of 27 that leave whole, which misses. Another 5 of its slowest cases hadn't ended. No rate was checked for a precursor of Mo, Ru or Hf, on a native oxide, or for any precursor on a layer.", "definitions": "Energies are electronic ones, in eV, with no zero-point term. A binding energy, a top and a reaction energy count from the surface and the molecule apart, and are negative where they lie lower. A reaction's top is its highest saddle, or what stands in for one, and its products may lie higher still. Its barrier is that top above the whole molecule's bound state, as it's given. No barrier was searched between that state and the gas or a path's start, so the desorption barrier is taken as the binding's size. A reaction's values are those of the site where its path was followed, and its product may lie lower at another. A table of the fastest reaction's rates takes each method's own fastest at each temperature. But on a layer each reaction's way in from the gas was followed too, and gives the top where it's the harder step. A layer's loss counts from the intact layer, with any co-reactant apart. It's that of one of the better-held molecules, so a weaker one may go sooner, and the last ones later. A method that has no value for it is given r²SCAN+rVV10's in the fates. Those and the uptakes are a freshly dosed layer's, before any co-reactant. A star marks what is bound to the surface, and ·H a molecule or ligand that has taken up a hydrogen.", "rates": {"about": "Rates are by transition-state theory, from each named method's energies on r²SCAN+rVV10's structures, with a value for each temperature. The spread is the range of the methods' logarithms. rev-vdW-DF2 and optB88-vdW are close kin, so their agreement shows little. Gases are ideal, with their translation, rigid rotation, symmetry number and spin. Calculated vibrations are r²SCAN+rVV10's harmonic ones, of the whole molecule and of the surface's light atoms that it engages. A small imaginary one counts as real, and any under 50 cm⁻¹ is raised to that. Estimated vibrations come from a rule of ours, which turns a gas's rigid motions into soft vibrations and is fitted to calculated ones, so their prefactors are only typical ones. On 919 calculated states, most of them outside that fit, it misses the free energy's thermal part by 12% on average (about 13-fold in a rate at 280 °C), and by far more with bulky ligands, so it's shifted to match a like calculated state where there is one. For a bulky precursor that is bonded or reacting on an insulator's layer, that shift instead comes from fits of ours to how tightly its structure is held, made on about 4,000 calculated states. With each face left out in turn, they miss those states' thermal part by 5% on average (about threefold in a rate at 250 °C). They're less sure in the most crowded states, and at a top that is no saddle. On a conductor's layer the same fits are used, and are less sure, since they were made on insulators. They're corrected there by half of their mean miss on the clean face, for that precursor or else for others. Every site is taken to cover 0.2 nm², to match the calculated one, to ignore its neighbours and to trap each molecule that strikes it while it's empty. Desorption follows from that by detailed balance. “At once” marks a constant over kT/h, about 10¹³ s⁻¹, where this theory fails and no spread is given. A reaction's rate is how fast an unreacted site is converted for good, if that were its only reaction. A product can fall back until its by-product leaves, or until a further step uses it up, which is assumed to take a second. Only the time that a site spends unreacted is counted, so a rate can exceed that step's. A layer's group that leaves as a molecule counts as lost only once it's in the gas. An H atom that splits off an arriving molecule on a metal is assumed not to return. The rate includes the wait for a molecule, so it can't exceed the collisions, and methods that all reach that limit may still differ on the barrier. Tunnelling, other conformers and a weakly bound molecule's free gliding are left out, so the spread isn't the whole error. These are single steps on an ideal face, and not rates of growth.", "celsius": [150, 250, 350], "pressures_Pa": {"precursor": 10, "inhibitor": 100, "co-reactant": 100}}, "surfaces": {"Ru(0001)": {"is": "bare Ru(0001)", "work_function_eV": {"r²SCAN+rVV10": 5.15}}, "HfO₂": {"is": "amorphous HfO₂ with 6.7 OH per nm²", "note": "This is one patch of 1.2 nm² of one glass, whose sites differ from each other and from other patches'.", "slab's_band_edges_from_the_vacuum_eV": {"r²SCAN+rVV10": {"highest_filled": -5.69, "lowest_empty": -1.4}, "HSE06-D3(BJ)": {"highest_filled": -6.39, "lowest_empty": -1.07}}}}, "precursor_on_the_clean_surfaces": {"Ru(0001)": {"cell": "1.01 nm², 64 atoms before the gas, 3×3 k-points and 540 eV", "doubts": ["Some of these results are doubtful; see the notes after them."], "whole_molecule": {"held_by": "10 bonds between its C and the face's Ru, 3 bonds between its Ru and the face's Ru and 1 bond between its O and the face's Ru", "shortest_distances_Å": {"its C to the face's Ru": 2.0, "its Ru to the face's Ru": 2.66, "its O to the face's Ru": 2.19}, "its_most_stretched_bond": "Ru–C, by 61%", "bader_charge_of_the_bound_molecule_e": -1.39, "binding_energy_eV": {"r²SCAN+rVV10": -4.17, "rev-vdW-DF2": -3.54, "optB88-vdW": -3.2, "spread": "0.97 eV (23%)"}, "vibrations": "calculated", "desorption": {"log10_prefactor_per_second_at_250_C": 18.9, "log10_rate_constant_per_second": {"r²SCAN+rVV10": [-32.3, -22.5, -15.8], "rev-vdW-DF2": [-24.7, -16.3, -10.7], "optB88-vdW": [-20.7, -13.1, -8.0], "spread": [11.6, 9.4, 7.8]}}}, "fastest_reaction_by_r²SCAN+rVV10_at_250_C": {"equation": "Ru(tmm)(CO)₃ → C₇H₅O₃Ru* + H*, by C–H scission", "doubts": ["Its top is the highest structure on the lowest way through all that DFT's search calculated, and may be no true saddle.", "Some of these results are doubtful; see the notes after them."], "sort": "scission of one of its C–H bonds", "lengths_at_its_top_Å": {"C–H, parting": 1.57}, "bader_charge_of_the_gas's_atoms_at_its_end_e": -1.74, "vibrations": "calculated", "log10_prefactor_per_second_at_250_C": 13.1, "notes_on_the_results": {"doubts": ["An approximate top stands in for its transition state, so its rate is rough."]}}, "other_reactions": [{"equation": "Ru(tmm)(CO)₃ → Ru(tmm)(CO)₂* + CO*", "doubts": ["Some of these results are doubtful; see the notes after them."], "notes_on_the_results": {"doubts": ["At 250 °C its product mostly falls back.", "Its top has no imaginary vibration among the atoms that were moved, so it's very flat, or needs more of the face to move.", "Its reaction energy is that of a lower form of the product, to which no way was calculated."]}}], "notes_on_the_results": {"doubts": ["The bound molecule has a bond far longer than in the gas (Ru–C, by 61%), so it's only loosely called whole. Its binding, and the barriers that count from it, are those of a molecule that has already opened or partly come apart."]}}}, "inhibitor_on_the_clean_surfaces": {"Ru(0001)": {"cell": "1.01 nm², 64 atoms before the gas, 3×3 k-points and 510 eV", "whole_molecule": {"held_by": "3 bonds between its C and the face's Ru and 1 bond between its N and the face's Ru", "shortest_distances_Å": {"its C to the face's Ru": 2.15, "its N to the face's Ru": 2.21}, "its_most_stretched_bond": "C–C, by 4%", "bader_charge_of_the_bound_molecule_e": -0.29, "binding_energy_eV": {"r²SCAN+rVV10": -3.48, "rev-vdW-DF2": -3.03, "optB88-vdW": -2.75, "spread": "0.73 eV (21%)"}, "vibrations": "calculated", "desorption": {"log10_prefactor_per_second_at_250_C": 19.0, "log10_rate_constant_per_second": {"r²SCAN+rVV10": [-22.2, -14.3, -8.9], "rev-vdW-DF2": [-16.8, -10.0, -5.3], "optB88-vdW": [-13.5, -7.2, -3.0], "spread": [8.7, 7.1, 5.9]}}}, "fastest_reaction_by_r²SCAN+rVV10_at_250_C": {"equation": "aniline → NHPh* + H*, by N–H scission", "doubts": ["Some of these results are doubtful; see the notes after them."], "sort": "scission of its N–H bond", "lengths_at_its_top_Å": {"N–H, parting": 1.45}, "bader_charge_of_the_gas's_atoms_at_its_end_e": -1.01, "reaction_energy_eV": {"r²SCAN+rVV10": -3.47, "rev-vdW-DF2": -3.03, "optB88-vdW": -2.73, "spread": "0.74 eV (21%)"}, "vibrations": "calculated and estimated", "log10_prefactor_per_second_at_250_C": 13.3, "notes_on_the_results": {"doubts": ["By r²SCAN+rVV10 at 250 °C its H could return within a second, so its rate holds only if that H is carried off.", "Its reaction energy is that of a lower form of the product, to which no way was calculated."]}}, "other_reactions": [{"equation": "aniline → C₆H₆N* + H*, by C–H scission", "r²SCAN+rVV10": {"reaction_energy_eV": -3.14}}]}, "HfO₂": {"cell": "1.19 nm², 105 atoms before the gas, 1×1 k-points and 540 eV", "whole_molecule": {"held_by": "1 bond between its N and the face's Hf and 1 hydrogen bond between its H and the face's O", "shortest_distances_Å": {"its N to the face's Hf": 2.45, "its H to the face's O": 1.93}, "bader_charge_of_the_bound_molecule_e": 0.05, "binding_energy_eV": {"r²SCAN+rVV10": -1.4, "rev-vdW-DF2": -1.18, "optB88-vdW": -1.42, "HSE06-D3(BJ)": -1.54}, "vibrations": "calculated", "desorption": {"log10_prefactor_per_second_at_250_C": 18.3, "log10_rate_constant_per_second": {"r²SCAN+rVV10": [3.1, 6.0, 8.0], "rev-vdW-DF2": [5.7, 8.1, 9.7], "optB88-vdW": [2.8, 5.8, 7.8], "HSE06-D3(BJ)": [1.4, 4.7, 6.9], "ωB97M-V": [1.9, 5.1, 7.2], "spread": [4.3, 3.4, 2.8]}}}, "fastest_reaction_by_r²SCAN+rVV10_at_250_C": {"equation": "OH* + aniline → NHPh* + H₂O", "sort": "condensation of its N–H with the face's O–H group", "lengths_at_its_top_Å": {"N–H, parting": 1.44, "H–O, forming": 1.11, "Hf–N, forming": 2.28}, "reaction_energy_with_the_by_product_in_the_gas_eV": {"r²SCAN+rVV10": 0.28, "rev-vdW-DF2": 0.39, "optB88-vdW": 0.29, "HSE06-D3(BJ)": 0.1, "ωB97M-V": 0.25, "spread": "0.29 eV (104%)"}, "desorption_barrier_of_the_by_product_eV": {"r²SCAN+rVV10": 0.63, "rev-vdW-DF2": 0.58, "optB88-vdW": 0.65, "HSE06-D3(BJ)": 0.58, "ωB97M-V": 0.6, "spread": "0.07 eV (11%)"}, "vibrations": "calculated", "log10_prefactor_per_second_at_250_C": 13.2}, "other_reactions": [{"equation": "aniline → aniline*, which only swaps a proton with the face", "doubts": ["Some of these results are doubtful; see the notes after them."], "r²SCAN+rVV10": {"reaction_energy_eV": -1.37}, "notes_on_the_results": {"doubts": ["At 250 °C its product mostly falls back.", "Its saddle is very loose, or another motion's.", "Bonds other than its own changed too, and the energies include that.", "Its product is the whole molecule again, so its energy is no scission's, and its rate is only that of the swap."]}}]}}, "inhibitor_layers": {"Ru(0001)": {"form": "a layer of C₆H₆N from aniline, held by N–Ru and C–Ru bonds (aniline → C₆H₆N* + ½ H₂)", "molecules_in_the_cell": 3, "molecules_per_nm2": 1.9, "height_Å": 2.6, "bonds_to_the_face": {"N–Ru": {"for_each_molecule": 1.0, "mean_Å": 2.14}, "C–Ru": {"for_each_molecule": 4.7, "mean_Å": 2.28}}, "share_of_the_face_hidden_from_above": 0.74, "widest_opening_from_above_Å": 3.6, "widest_opening_with_one_missing_Å": 6.8, "energy_of_adding_the_first_eV": {"r²SCAN+rVV10": -2.85, "rev-vdW-DF2": -2.47, "optB88-vdW": -2.26, "spread": "0.59 eV (21%)"}, "loss_by_H₂": {"equation": "C₆H₆N* + H₂ → aniline + H*", "doubts": ["Some of these results are doubtful; see the notes after them."], "note": "In r²SCAN+rVV10 its top is crossed far faster than this, and the rate is set by the escape of what leaves.", "reaction_energy_with_the_by_product_adsorbed_eV": {"rev-vdW-DF2": -0.86, "optB88-vdW": -0.77}, "reaction_energy_with_the_by_product_in_the_gas_eV": {"r²SCAN+rVV10": 1.84, "rev-vdW-DF2": 1.58, "optB88-vdW": 1.45, "spread": "0.39 eV (21%)"}, "vibrations": "calculated", "log10_rate_per_molecule_per_second": {"r²SCAN+rVV10": [-14.5, -9.3, -6.3], "rev-vdW-DF2": [-10.7, -6.8, -4.2], "optB88-vdW": [-9.2, -5.6, -3.2], "spread": [5.3, 3.7, 3.1]}, "notes_on_the_results": {"doubts": ["The layer is crowded, in that its weakest molecule gains 0.5 eV less than a lone one in r²SCAN+rVV10. Any one molecule's loss can relieve that, so a fast loss may only thin the layer."]}}}, "HfO₂": {"form": "a layer of C₆H₆N from aniline, held by N–Hf bonds, in place of some of the face's OH (aniline + OH* → C₆H₆N* + H₂O)", "molecules_in_the_cell": 5, "molecules_per_nm2": 4.2, "height_Å": 4.2, "bonds_to_the_face": {"N–Hf": {"for_each_molecule": 1.6, "mean_Å": 2.26}}, "share_of_the_face_hidden_from_above": 0.95, "widest_opening_from_above_Å": 1.2, "widest_opening_with_one_missing_Å": 2.3, "face's_protons_left_in_the_cell": {"O–H": 3}, "energy_of_adding_the_first_eV": {"r²SCAN+rVV10": 0.23, "rev-vdW-DF2": 0.34, "optB88-vdW": 0.24, "HSE06-D3(BJ)": 0.04, "ωB97M-V": 0.19, "spread": "0.30 eV (130%)"}, "loss_by_heat": {"equation": "C₆H₆N* + H* → aniline", "doubts": ["Some of these results are doubtful; see the notes after them."], "reaction_energy_with_the_by_product_in_the_gas_eV": {"r²SCAN+rVV10": 1.11, "rev-vdW-DF2": 0.84, "optB88-vdW": 1.06, "HSE06-D3(BJ)": 1.26, "ωB97M-V": 1.13, "spread": "0.42 eV (38%)"}, "vibrations": "calculated and estimated", "log10_rate_per_molecule_per_second": {"r²SCAN+rVV10": [4.8, 6.9], "rev-vdW-DF2": [4.3, 6.7, 8.0], "optB88-vdW": [0.9, 4.2, 6.4], "HSE06-D3(BJ)": [0.2, 3.6, 5.9], "ωB97M-V": [0.3, 3.7, 6.0]}, "notes_on_the_results": {"doubts": ["A stretch of its way has no located saddle, and a higher one may lie there.", "Its top has no imaginary vibration among the atoms that were moved, so it's very flat, or needs more of the face to move.", "The layer is crowded, in that its weakest molecule gains 0.5 eV less than a lone one in r²SCAN+rVV10. Any one molecule's loss can relieve that, so a fast loss may only thin the layer."]}}, "loss_by_H₂": {"equation": "C₆H₆N* + H₂ → aniline + H*", "doubts": ["Some of these results are doubtful; see the notes after them."], "reaction_energy_with_the_by_product_in_the_gas_eV": {"r²SCAN+rVV10": 1.56, "rev-vdW-DF2": 1.39, "optB88-vdW": 1.67, "HSE06-D3(BJ)": 1.59, "ωB97M-V": 1.56, "spread": "0.28 eV (18%)"}, "vibrations": "calculated", "log10_rate_per_molecule_per_second": {"r²SCAN+rVV10": [-10.2, -6.9, -5.1], "rev-vdW-DF2": [-9.1, -6.7, -5.1], "optB88-vdW": [-11.5, -7.7, -5.5], "HSE06-D3(BJ)": [-10.5, -6.9, -4.9], "ωB97M-V": [-10.2, -7.1, -5.3], "spread": [2.4, 1.0, 0.6]}, "notes_on_the_results": {"doubts": ["A path with a saddle 0.15 eV lower was passed over, for its poorer product or its other stages.", "The layer is crowded, in that its weakest molecule gains 0.5 eV less than a lone one in r²SCAN+rVV10. Any one molecule's loss can relieve that, so a fast loss may only thin the layer."]}}, "notes_on_the_results": {"doubts": ["At 200 °C, with the inhibitor at 100 Pa and what it gives off at 0.1 Pa, this layer's free energy is about 1.2 eV a cell above that of the clean face, by r²SCAN+rVV10 and a lone molecule's thermal terms. So it would fill only with more of the inhibitor, or less of that gas."]}}}, "precursor_on_a_full_layer": {"Ru(0001)": {"not_searched": ["No further reaction was searched, since in the learned potential the precursor reacts freely with the face itself."], "whole_molecule": {"held_by": "bonding of its C to the face's Ru, bonding of its Ru to the face's Ru, bonding of its O to the face's Ru and hydrogen bonding of its O to an inhibitor's H", "shortest_distances_Å": {"its C to the face's Ru": 1.94}, "height_of_its_Ru_above_the_undisturbed_layer's_highest_heavy_atom_Å": 0.1, "binding_energy_eV": {"r²SCAN+rVV10": -3.82, "rev-vdW-DF2": -3.33, "optB88-vdW": -3.19, "spread": "0.63 eV (16%)"}, "vibrations": "estimated", "desorption": {"log10_prefactor_per_second_at_250_C": 20.4, "log10_rate_constant_per_second": {"r²SCAN+rVV10": [-24.7, -16.1, -10.2], "rev-vdW-DF2": [-18.9, -11.3, -6.3], "optB88-vdW": [-17.1, -9.9, -5.1], "spread": [7.6, 6.2, 5.1]}}}, "fastest_reaction_by_r²SCAN+rVV10_at_250_C": {"equation": "Ru(tmm)(CO)₃ → Ru(tmm)(CO)₂* + CO*", "doubts": ["Some of these results are doubtful; see the notes after them."], "sort": "scission of its Ru–CO bond", "lengths_at_its_top_Å": {"Ru–C, parting": 2.75}, "reaction_energy_eV": {"r²SCAN+rVV10": -4.05, "rev-vdW-DF2": -3.57, "optB88-vdW": -3.37, "spread": "0.68 eV (17%)"}, "vibrations": "estimated", "log10_prefactor_per_second_at_250_C": 12.9, "notes_on_the_results": {"doubts": ["By r²SCAN+rVV10 at 250 °C its product mostly falls back, so its rate rests on the assumed further step, and would be higher if that is quicker."]}}}, "HfO₂": {"note": "These take the layer as given, though r²SCAN+rVV10 doesn't show it to stay at 150 or 250 or 350 °C.", "cell": "1.19 nm², with 160 atoms in the slab and its layer, 1×1 k-points and a cutoff of 540 eV", "whole_molecule": {"held_by": "no bond or hydrogen bond, going by distances", "shortest_distances_Å": {"its O to an inhibitor's H": 2.53}, "bader_charge_of_the_bound_molecule_e": -0.01, "binding_energy_eV": {"r²SCAN+rVV10": -0.49, "rev-vdW-DF2": -0.43, "optB88-vdW": -0.63, "HSE06-D3(BJ)": -0.54, "ωB97M-V": -0.53, "spread": "0.20 eV (41%)"}, "vibrations": "estimated", "desorption": {"log10_rate_constant_per_second": {"r²SCAN+rVV10": ["at once", "at once", "at once"], "rev-vdW-DF2": ["at once", "at once", "at once"], "optB88-vdW": [11.4, 12.6, "at once"], "HSE06-D3(BJ)": [12.5, "at once", "at once"], "ωB97M-V": [12.6, "at once", "at once"]}}}}}, "precursor_on_a_layer_with_one_molecule_missing": {"Ru(0001)": {"not_searched": ["No further reaction was searched, since in the learned potential the precursor reacts freely with the face itself."], "whole_molecule": {"held_by": "bonding of its C to the face's Ru, bonding of its Ru to the face's Ru and bonding of its O to the face's Ru", "shortest_distances_Å": {"its C to the face's Ru": 1.94}, "height_of_its_Ru_above_the_undisturbed_layer's_highest_heavy_atom_Å": 0.1, "bader_charge_of_the_bound_molecule_e": -1.24, "binding_energy_eV": {"r²SCAN+rVV10": -4.12, "rev-vdW-DF2": -3.48, "optB88-vdW": -3.31, "spread": "0.81 eV (20%)"}, "vibrations": "estimated", "desorption": {"log10_prefactor_per_second_at_250_C": 18.9, "log10_rate_constant_per_second": {"r²SCAN+rVV10": [-30.0, -20.6, -14.3], "rev-vdW-DF2": [-22.3, -14.4, -9.1], "optB88-vdW": [-20.3, -12.8, -7.7], "spread": [9.7, 7.8, 6.6]}}}, "fastest_reaction_by_r²SCAN+rVV10_at_250_C": {"equation": "Ru(tmm)(CO)₃ → Ru(tmm)(CO)₂* + CO*", "doubts": ["Some of these results are doubtful; see the notes after them."], "sort": "scission of its Ru–CO bond", "lengths_at_its_top_Å": {"Ru–C, parting": 2.36}, "reaction_energy_eV": {"r²SCAN+rVV10": -4.14, "rev-vdW-DF2": -3.57, "optB88-vdW": -3.38, "spread": "0.76 eV (18%)"}, "vibrations": "estimated", "log10_prefactor_per_second_at_250_C": 12.9, "notes_on_the_results": {"doubts": ["By r²SCAN+rVV10 at 250 °C its product mostly falls back, so its rate rests on the assumed further step, and would be higher if that is quicker, as when its parts move apart on the metal or one of them desorbs."]}}}, "HfO₂": {"note": "These take the layer as given, though r²SCAN+rVV10 doesn't show it to stay at 150 or 250 or 350 °C.", "cell": "1.19 nm², with 149 atoms in the slab and its layer, 1×1 k-points and a cutoff of 540 eV", "whole_molecule": {"held_by": "hydrogen bonding of its O to the face's H", "shortest_distances_Å": {"its O to the face's H": 2.14}, "bader_charge_of_the_bound_molecule_e": -0.06, "binding_energy_eV": {"r²SCAN+rVV10": -0.57, "rev-vdW-DF2": -0.31, "optB88-vdW": -0.7, "HSE06-D3(BJ)": -0.54, "ωB97M-V": -0.69, "spread": "0.39 eV (68%)"}, "vibrations": "estimated", "desorption": {"log10_rate_constant_per_second": {"r²SCAN+rVV10": [12.0, "at once", "at once"], "rev-vdW-DF2": ["at once", "at once", "at once"], "optB88-vdW": [10.5, 11.9, 12.8], "HSE06-D3(BJ)": [12.5, "at once", "at once"], "ωB97M-V": [10.7, 12.0, 12.9]}}}, "other_reactions": [{"equation": "O–H* + Ru(tmm)(CO)₃ → O–Ru(CO)₃(tmm·H)*", "doubts": ["Some of these results are doubtful; see the notes after them."], "notes_on_the_results": {"doubts": ["At 250 °C its product mostly falls back.", "Other bonds changed too, or an inhibitor was pushed up, and the energies include that."]}}]}}, "comparison": {"about": "These are calculated steps on ideal slabs, and no forecast of whether or where a film grows, even where the methods agree. A rule that we built on such steps called 22 of 50 published cases of selective deposition rightly (44%), where always saying “no selectivity” gets 25. What follows comes from the same states as the rates above. The precursor's uptake is how often an empty site gains it for at least a second. Where the bound molecule stays that long, every collision is assumed to count, less any that a calculated saddle before that state turns back. Otherwise it's the collisions times the chance of its likeliest reaction that leaves its central atom there. It has a range where a product can fall back or carry that atom off, or where the whole molecule, if it ignored its neighbours, would fill most sites but leaves within a second, as the further step that uses that state up takes a second or no time. Where r²SCAN+rVV10 has a by-product leave within that second, its calculated exit is the further step, and gives no range. By our own criterion the inhibitor stays where a lone molecule takes the layer's form within 100 s at 100 Pa, and then can't return to the gas within a second. A form that loses an H to a metal, or an acidic one to a bare metallic nitride's N or a metal's adsorbed O (whose hop to the metal is assumed), stays instead unless it's over 0.2 eV uphill in free energy, with that H adsorbed or gone as H₂ at 0.1 Pa, and always where we lack the H's energy. The layer is then taken to be complete, unless heat removes one of its molecules, or takes one over the top of a scission on a metal (other than a β hydrogen's), within a second, which may only thin it, and the precursor then has no rate. Nor has it where a form that wouldn't last crosses such a top, or loses one of two fragments other than H, sooner than it returns to the gas. Otherwise, where no form stays the surface is taken to be clean, though a few molecules may still break there, and where only another form does, whose layer wasn't calculated, the precursor has no rate. A layer is full by our own cut-off on what a further molecule gains, and a missing molecule's site is as it was before the inhibitor came. Further bonds, cross-links and reactions of a molecule's leftover ligands are left out, and only a few sorts of loss were searched. A form that has given off a by-product is assumed not to return, though on a hydroxylated oxide it might, by taking a neighbouring OH's proton.", "the_inhibitor's_fate": {"Ru(0001)": {"note": "These leave out its decomposition, which has no calculated rate.", "r²SCAN+rVV10": ["stays unless it decomposes", "stays unless it decomposes", "stays unless it decomposes"], "rev-vdW-DF2": ["stays unless it decomposes", "stays unless it decomposes", "stays unless it decomposes"], "optB88-vdW": ["stays unless it decomposes", "stays unless it decomposes", "stays unless it decomposes"]}, "HfO₂": {"r²SCAN+rVV10": ["thins or decomposes", "thins or decomposes", "thins or decomposes"], "rev-vdW-DF2": ["thins or decomposes", "thins or decomposes", "thins or decomposes"], "optB88-vdW": ["thins or decomposes", "thins or decomposes", "thins or decomposes"], "HSE06-D3(BJ)": ["thins or decomposes", "thins or decomposes", "thins or decomposes"], "ωB97M-V": ["reacts too slowly to stay", "thins or decomposes", "thins or decomposes"]}}, "log10_of_the_precursor's_uptake_on_Ru(0001)_over_that_on_HfO₂": {"without the inhibitor": {"r²SCAN+rVV10": ["10.0 to 11.7", "9.2 to 12.1", "8.6 to 10.8"], "rev-vdW-DF2": ["12.8 to 15.3", "11.4 to 13.8", "10.5 to 12.3"], "optB88-vdW": ["9.5 to 11.4", "8.8 to 10.8", "8.3 to 9.8"], "spread": [3.9, 3.0, 2.5]}}, "at_250_C": {"the inhibitor": "By r²SCAN+rVV10, on Ru(0001) the inhibitor stays unless it decomposes, and on HfO₂ it thins or decomposes. On Ru(0001) one more molecule would still lower the free energy, by about 0.2 eV, so a real layer may be denser, and may block better. On Ru(0001) no rate is given for the layer's loss by heat. On HfO₂ heat removes a better-held molecule of the layer in very roughly 10^-5 s (C₆H₆N* + H* → aniline, +1.1 eV). What that leaves can differ from the calculated gap. The film's own surface is like Ru(0001), so in this model further doses of the inhibitor would fare on the film as they do there.", "without the inhibitor": "By r²SCAN+rVV10, on Ru(0001) the precursor binds by 4.2 eV and stays, and is assumed to be taken up at every collision, which is an upper limit, as any barrier on its way in is left out. On Ru(0001) its bound state already has a bond far longer than in the gas, and so is partly reacted. On HfO₂ the precursor is taken up by reacting (Ru(tmm)(CO)₃ → Ru(tmm)(CO)₂* + CO), at about 10^-8 s⁻¹, or at about 10^-5 s⁻¹ if the product of another path (O–H* + Ru(tmm)(CO)₃ → O–Ru(CO)₃(tmm·H)*), which can fall back, is used up at once. Its calculated uptake is at least tenfold faster on Ru(0001) by all 3 methods."}}, "run_times": {"about": "Measured hours of all the calculations that this pair draws on, most of which other records share. A card is a GPU.", "programs": ["dft", "dft", "PET-MAD-S 1.6.0", "simple-dftd3 1.7"], "r²SCAN+rVV10": {"core_hours": 1271.48}, "rev-vdW-DF2": {"core_hours": 155.29}, "optB88-vdW": {"core_hours": 162.43}, "HSE06-D3(BJ)": {"core_hours": 2.5, "card_hours": 0.31}, "ωB97M-V": {"core_hours": 10.03, "card_hours": 0.83}, "searches, and other runs": {"core_hours": 625.85, "card_hours": 0.34}}}